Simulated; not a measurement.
{"formula": "Mg2SiO4", "space_group": "Fd-3m", "property": "infrared spectrum", "method": {"name": "r²SCAN, from the harmonic vibrations at Γ and the Born charges", "program": "dft", "known_error": "In our tests of r²SCAN on 200 measured infrared and Raman lines of 41 crystals, half of the frequencies were within 1.6% and nine in ten within 7%, soft ones worst, but no intensity was compared with a measurement."}, "notes": ["By symmetry, the optical modes are A1g + Eg + 3T2g, seen in Raman spectra alone; 4T1u, seen in infrared spectra alone; and 2A2u + 2Eu + T1g + 2T2u, seen in neither.", "The lines are at their harmonic, transverse frequencies. Stability away from Γ wasn't calculated. Only some are described one by one, mostly the strongest. Intensities are areas, averaged over directions and for a mole of the formula as it's written. A relative one has the largest as 100, and is null where symmetry forbids the line. Only the main shares of the kinetic energy are given. A line with no motion named may still stretch bonds.", "The remaining notes are on the crystal's structure and ground state.", "A real form can lie above another if it is made at high pressure or temperature. DFT can also misrank two forms, as r²SCAN puts rutile above anatase, and hcp Co above bcc.", "The gap in r²SCAN is typically 20 to 30% too narrow, by our tests."], "caution": "Some of these results are doubtful; see the notes after them.", "values": {"infrared_active_lines": 4, "strongest_line_cm-1": 410, "its_intensity_km_per_mol": 2382, "total_intensity_km_per_mol": 4799, "highest_polar_longitudinal_frequency_cm-1": 976, "lines": [{"frequency_cm-1": 209, "symmetry": "T2u", "relative_intensity": null, "raman_active": false, "kinetic_energy": "Mg 85%, O 15%"}, {"frequency_cm-1": 410, "symmetry": "T1u", "relative_intensity": 100, "raman_active": false, "kinetic_energy": "Mg 52%, O 48%", "motion": "stretches Mg–O"}, {"frequency_cm-1": 814, "symmetry": "T1u", "relative_intensity": 100, "raman_active": false, "kinetic_energy": "O 52%, Si 47%", "motion": "stretches Si–O antisymmetrically"}, {"frequency_cm-1": 833, "symmetry": "A1g", "relative_intensity": null, "raman_active": true, "kinetic_energy": "O 100%", "motion": "stretches Si–O symmetrically"}], "all_absorbing_lines_cm-1": [351, 410, 544, 814], "their_relative_intensities": [1, 100, 0, 100]}, "structure": {"origin_choice": 2, "cell": {"a": 8.061}, "sites": [["Mg", "16c", 0, 0, 0], ["Si", "8b", 0.375, 0.375, 0.375], ["O", "32e", 0.2558, 0.2558, 0.2558]], "relaxed_in": "r²SCAN", "starting_structure": "a calculated one from the Materials Project"}, "ground_state": {"method": "r²SCAN", "program": "dft", "energy_above_hull_meV_per_atom": 55, "magnetic_order": "none"}, "notes_on_the_results": {"notes": ["The second strongest line, at 814 cm⁻¹, is 100% as strong as the strongest, so a small error could make them change places.", "The Born charges, as means over directions and each element's atoms, are 2.09 for Mg, 3.23 for Si and −1.85 for O. A flat surface's strongest phonon polariton, at which the permittivity is −1, lies at 930 cm⁻¹.", "The remaining notes are on the crystal's structure and ground state.", "The crystal lies 55 meV per atom above another structure of this formula, a measured one (COD 9014297) in space group Pnma."]}, "run_times": {"this_property": ["r²SCAN DFPT Γ-point phonons, permittivity and Born charges with their ground state (14 atoms, 4×4×4 k-mesh, 4×4×4 k-mesh for the field's response in a reduced basis): 4.7 min on 4 vCPUs (AMD EPYC)."]}}